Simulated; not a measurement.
{"formula": "C2H6CsNO4S2", "space_group": "P2_1/c", "property": "refractive index and optical absorption", "method": {"name": "r²SCAN+rVV10 by independent particles, moved to HSE06's gap, without excitons, local fields, phonons or spin–orbit coupling", "program": "dft", "known_error": "In our tests on 54 crystals with direct gaps over 1.2 eV, it missed the refractive index measured below the gap by 3% on average, while Abbe numbers were about a quarter too high, and absorption near the edge was often only half the measured."}, "notes": ["The onsets share the error of HSE06's gap. In our tests on 19 crystals other than halides to which it gave over 6 eV, HSE06 missed the measured gap, mostly an edge of absorption, by 0.65 eV on average, and was usually too narrow.", "The remaining notes are on the crystal's structure and ground state.", "The gap in r²SCAN+rVV10 is typically 20 to 30% too narrow, by our tests."], "values": {"refractive_index_at_long_wavelengths": 1.6, "electronic_permittivity": 2.56, "refractive_index_at_589_nm": 1.61, "refractive_index_at_589_nm_by_polarisation": {"at 3° from c": 1.59, "along b": 1.61, "nearly perpendicular to the bc plane": 1.64}, "birefringence_at_long_wavelengths": 0.042, "birefringence_at_589_nm": 0.044, "abbe_number": 65, "onset_of_direct_absorption_at_1_per_μm_eV": 7.89, "onset_above_band_gap_eV": 0.49, "onset_of_direct_absorption_at_10_per_μm_eV": 8.22, "direct_absorption_at_589_nm_per_μm": 0, "efficiency_of_an_ideal_solar_cell_0.5_μm_thick_by_direct_absorption_percent": 0.0}, "structure": {"cell": {"a": 8.23, "b": 10.515, "c": 10.56, "beta": 118.25}, "sites": [["Cs", "4e", 0.2171, 0.0188, 0.4122], ["C", "4e", 0.1005, 0.674, 0.4354], ["C", "4e", 0.4652, 0.1221, 0.133], ["O", "4e", 0.0066, 0.6459, 0.6364], ["O", "4e", 0.1186, 0.6442, 0.108], ["O", "4e", 0.3246, 0.1737, 0.6813], ["O", "4e", 0.492, 0.6853, 0.1147], ["N", "4e", 0.3388, 0.6707, 0.722], ["H", "4e", 0.0315, 0.2157, 0.1407], ["H", "4e", 0.0979, 0.5705, 0.4284], ["H", "4e", 0.2121, 0.7127, 0.4192], ["H", "4e", 0.3411, 0.0687, 0.1109], ["H", "4e", 0.4137, 0.5611, 0.315], ["H", "4e", 0.4529, 0.1652, 0.0349], ["S", "4e", 0.1371, 0.7178, 0.6087], ["S", "4e", 0.5142, 0.7457, 0.2468]], "relaxed_in": "r²SCAN+rVV10", "starting_structure": "a measured one from the Crystallography Open Database"}, "ground_state": {"method": "r²SCAN+rVV10", "program": "dft", "energy_above_hull_meV_per_atom": 210, "magnetic_order": "none"}, "notes_on_the_results": {"notes": ["Every transition is moved up by 1.09 eV, which makes the least direct gap 7.40 eV, as in HSE06. That is also its band gap.", "The transition across r²SCAN+rVV10's least direct gap, at Γ, is weak: its Kane energy 2|p|²/m is 0.14 eV, as a mean over polarisations. The first transition at that point whose mean Kane energy is 1 eV or more lies 0.65 eV higher.", "Direct absorption that is under 1 per μm, but can still matter in a thick piece, begins at the least direct gap of 7.40 eV.", "Some polarisation reaches 1 per μm at 7.75 eV, and at 8.09 eV all of them do, a spread of 0.34 eV. The first polarisation lies at 27° from a and the last along b, 90° apart.", "Up to 14 eV, the mean ε₂, smoothed by 0.1 eV, has peaks of 2.1 at 8.6 eV and 2.8 at 10.4 eV."]}, "run_times": {"this_property": ["HSE06 single point with band energies (64 atoms, 6 k-points, bands at 6 k-points): 29 s on 32 vCPUs (AMD EPYC).", "r²SCAN+rVV10 single point with independent-particle optics (64 atoms, 24 k-points, 318 bands, k·p interpolation between the k-points): 76 s on 16 vCPUs (AMD EPYC).", "r²SCAN+rVV10 single point with independent-particle optics (64 atoms, 24 k-points, 1 k-point for the optics, 124 empty bands): 47 s on 16 vCPUs (AMD EPYC).", "Together these used 48 vCPU-minutes."]}}